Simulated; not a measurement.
{"formula": "CuRu3O12", "space_group": "R3c", "property": "phonon spectrum", "method": {"name": "harmonic phonons by finite displacements in r²SCAN", "program": "The DFT code for the forces and phonopy 4.13 for the interpolation, with our own scripts for the force constants and sums", "known_error": "In our tests on crystals that r²SCAN makes magnetic metals, the highest optical frequency at Γ, without any longitudinal shift, was typically 4% from the measured one and at worst 19% (12 crystals), but it gave a stable ferromagnet (hcp Co) a large imaginary mode in two programs."}, "notes": ["Those differ slightly, which adds to the error of any difference between the runs, and can by itself fail a check.", "The force constants are from frozen waves at 4 distinct wavevectors, on a superlattice that is at least 17 Å across. The softest waves were calculated again with more k-points.", "The electrons are smeared by 0.15 eV, which weakens any anomaly that comes from the Fermi surface.", "The sums over the modes are given whether or not the crystal survives to each temperature, and leave out anharmonicity, thermal expansion, the electrons' part and the spins' part.", "The forces are those of its calculated ferrimagnetic order at 0 K.", "The k-points can move a metal's low modes far: in our tests a denser mesh raised one by half in one metal, and made a large imaginary one real in another.", "The spectrum is that of this magnetic state, and weak moments that the real metal lacks could hide an instability.", "An instability that the Fermi surface causes between the calculated wavevectors could be missed, as could a weak one to a uniform strain.", "The Debye temperature is that of a Debye spectrum with the same mean frequency, and can lie far from the usual one, which rests on the sound waves.", "The dispersion's lines are in the reciprocal axes of the conventional cell, and run from Γ up to the wave that doubles the primitive cell. A point with * is interpolated, which is least sure for the lowest branches, and can make a real mode imaginary. Only the lowest and the highest modes are listed, and … stands for the rest.", "Wavevectors q are in the reciprocal axes of the conventional cell.", "The remaining notes are on the crystal's structure and ground state.", "r²SCAN binds monovalent Cu in oxides too weakly against divalent Cu and the metal, by about 0.1 eV for each Cu atom in our test against measurement. So it makes Cu₂O unstable against CuO and Cu, though the real one is stable.", "r²SCAN can choose the wrong magnetic order, or give one to a crystal that really has none."], "caution": "Some of these results are doubtful; see the notes after them.", "values": {"has_imaginary_modes": null, "highest_frequency_cm-1": 971, "optical_frequencies_at_gamma_cm-1": [16, 16, 26, 30, 30, 42, 42, 48, 57, 59, 67, 67, 72, 72, 72, 72, 80, 86, 86, 97, 97, 102, 108, 108, 108, 122, 124, 125, 128, 128, 151, 156, 156, 169, 169, 237, 239, 244, 244, 269, 269, 274, 274, 281, 283, 305, 305, 310, 311, 311, 313, 313, 315, 320, 320, 322, 325, 328, 328, 346, 349, 349, 350, 351, 351, 356, 356, 365, 367, 763, 763, 819, 819, 824, 847, 847, 855, 881, 881, 884, 900, 930, 930, 933, 933, 937, 948, 954, 954, 961, 961, 962, 971], "frequencies_at_zone_boundary_cm-1": {"q = (0, 1/2, 1)": [18, 20, 24, 28, 31, 32, 37, 39, 41, 43, 55, 55, 60, 60, 67, 69, 72, 72, 79, 79, 83, 86, 94, 95, 99, 104, 106, 108, 114, 116, 130, 132, 136, 155, 157, 159, 168, 188, 212, 240, 243, 245, 269, 271, 272, 274, 281, 281, 305, 306, 307, 310, 312, 313, 313, 315, 317, 319, 325, 325, 330, 332, 333, 347, 349, 351, 353, 355, 360, 360, 365, 365, 763, 785, 808, 819, 825, 827, 847, 872, 877, 881, 890, 895, 929, 931, 933, 935, 937, 940, 956, 958, 959, 960, 966, 968], "q = (0, 0, 3/2)": [20, 20, 20, 20, 37, 37, 38, 38, 38, 38, 49, 49, 61, 61, 61, 61, 71, 71, 80, 80, 80, 80, 103, 103, 103, 103, 105, 105, 123, 123, 135, 135, 137, 137, 137, 137, 211, 211, 211, 211, 237, 237, 271, 271, 271, 271, 284, 284, 309, 309, 309, 309, 312, 312, 315, 315, 315, 315, 324, 324, 342, 342, 342, 342, 348, 348, 353, 353, 353, 353, 365, 365, 786, 786, 786, 786, 836, 836, 869, 869, 869, 869, 895, 895, 931, 931, 931, 931, 942, 942, 958, 958, 958, 958, 967, 967], "q = (1/2, 0, 1/2)": [23, 23, 28, 28, 33, 33, 37, 37, 48, 48, 51, 51, 58, 58, 64, 64, 70, 70, 76, 76, 85, 85, 95, 95, 102, 102, 107, 107, 116, 116, 130, 130, 138, 138, 150, 150, 209, 209, 212, 212, 242, 242, 271, 271, 273, 273, 281, 281, 305, 305, 308, 308, 312, 312, 315, 315, 316, 316, 326, 326, 331, 331, 342, 342, 350, 350, 353, 353, 360, 360, 365, 365, 787, 787, 792, 792, 837, 837, 864, 864, 870, 870, 896, 896, 930, 930, 934, 934, 939, 939, 957, 957, 960, 960, 967, 967]}, "dispersion_cm-1": {"(ζ, 0, 0)": {"ζ = 0": [0, 0, 0, 16, 16, 26, 30, 30, 42, 42, 48, 57, 59, 67, 67, 72, 72, 72, 72, 80, 86, 86, 97, 97, 102, "…", 948, 954, 954, 961, 961, 962, 971], "ζ = 3/4*": [19, 22, 24, 26, 31, 33, 33, 42, 43, 46, 47, 50, 58, 59, 61, "…", 957, 959, 959, 966, 969], "ζ = 3/2": [18, 20, 24, 28, 31, 32, 37, 39, 41, 43, 55, 55, 60, 60, 67, "…", 958, 959, 960, 966, 968]}, "(ζ, ζ, 0)": {"ζ = 0": [0, 0, 0, 16, 16, 26, 30, 30, 42, 42, 48, 57, 59, 67, 67, 72, 72, 72, 72, 80, 86, 86, 97, 97, 102, "…", 948, 954, 954, 961, 961, 962, 971], "ζ = 1/3*": [25, 27, 27, 29, 32, 32, 37, 40, 43, 47, 53, 54, 56, 58, 64, "…", 958, 959, 960, 967, 967], "ζ = 1/2": [18, 20, 24, 28, 31, 32, 37, 39, 41, 43, 55, 55, 60, 60, 67, "…", 958, 959, 960, 966, 968]}, "(0, 0, ζ)": {"ζ = 0": [0, 0, 0, 16, 16, 26, 30, 30, 42, 42, 48, 57, 59, 67, 67, 72, 72, 72, 72, 80, 86, 86, 97, 97, 102, "…", 948, 954, 954, 961, 961, 962, 971], "ζ = 3/4*": [12, 12, 19, 19, 27, 31, 31, 34, 44, 44, 45, 56, 60, 60, 60, 69, 69, 76, 76, 79, 84, 84, 99, 99, "…", 946, 955, 955, 960, 960, 964, 970], "ζ = 3/2": [20, 20, 20, 20, 37, 37, 38, 38, 38, 38, 49, 49, 61, 61, 61, 61, 71, 71, 79, 79, 79, 79, 103, 103, 103, 103, 105, 105, 123, 123, 135, 135, 137, 137, 137, 137, 211, 211, 211, 211, 237, 237, 271, 271, 271, 271, "…", 895, 895, 931, 931, 931, 931, 942, 942, 958, 958, 958, 958, 967, 967]}}, "density_of_states": {"bin_width_cm-1": 50, "percent_of_modes": [11, 14, 11, 3, 5, 6, 18, 7, 0, 0, 0, 0, 0, 0, 0, 3, 4, 6, 6, 6]}, "mean_frequency_cm-1": 367, "mean_frequency_by_element_cm-1": {"Cu": 156, "Ru": 264, "O": 410}, "debye_temperature_of_the_mean_frequency_K": 704, "widest_gap_cm-1": 396, "branch_groups": [{"branches": 36, "range_cm-1": [0, 160], "kinetic_energy_percent": {"O": 59, "Ru": 29, "Cu": 12}}, {"branches": 6, "range_cm-1": [168, 245], "kinetic_energy_percent": {"O": 58, "Cu": 23, "Ru": 18}}, {"branches": 4, "range_cm-1": [269, 275], "kinetic_energy_percent": {"O": 90}}, {"branches": 2, "range_cm-1": [281, 285], "kinetic_energy_percent": {"O": 90, "Ru": 10}}, {"branches": 24, "range_cm-1": [305, 367], "kinetic_energy_percent": {"O": 88, "Ru": 10}}, {"branches": 12, "range_cm-1": [763, 900], "kinetic_energy_percent": {"O": 89, "Ru": 11}}, {"branches": 12, "range_cm-1": [929, 971], "kinetic_energy_percent": {"O": 85, "Ru": 15}}], "zero_point_energy_meV_per_atom": 68.2, "vibrational_free_energy_meV_per_atom": {"50 K": 67, "100 K": 63, "200 K": 46, "298 K": 22, "600 K": -87, "1000 K": -287}, "vibrational_entropy_J_per_K_mol_atoms": {"50 K": 5.2, "100 K": 11.0, "200 K": 20.2, "298 K": 27.1, "600 K": 41.7, "1000 K": 53.6}, "isochoric_heat_capacity_J_per_K_mol_atoms": {"50 K": 6.4, "100 K": 10.7, "200 K": 15.9, "298 K": 18.7, "600 K": 22.6, "1000 K": 24.0}, "isochoric_specific_heat_at_298_K_J_per_g_K": 0.534, "mean_on_site_force_constant_N_per_m": {"Cu": 111, "Ru": 1020, "O": 258}, "rms_displacement_along_one_axis_at_298_K_Å": null, "rms_displacement_along_one_axis_at_0_K_Å": null, "rms_displacement_by_axis_at_298_K_Å": null}, "structure": {"cell": {"a": 8.558, "c": 27.471}, "sites": [["Cu", "6a", 0, 0, 0], ["Ru", "18b", 0.0222, 0.4043, 0.254], ["O", "18b", 0.1158, 0.2298, 0.5386], ["O", "18b", 0.1399, 0.3739, 0.8983], ["O", "18b", 0.1954, 0.4246, 0.2883], ["O", "18b", 0.235, 0.4459, 0.6226]], "relaxed_in": "r²SCAN", "starting_structure": "a calculated one from the Alexandria database"}, "ground_state": {"method": "r²SCAN", "program": "dft", "energy_above_hull_meV_per_atom": 103, "magnetic_order": "ferrimagnetic", "kind_of_order_is_decided_in_this_method": false}, "notes_on_the_results": {"notes": ["The zone's boundary is listed only where a wave doubles the cell. The softest mode there has 56% of its kinetic energy on Ru and 44% on O. O moves furthest.", "A mode at Γ or on the zone's boundary is too soft, beside the calculation's noise, to be sure of its frequency or that it's real, so the displacements are unsettled and may be far off, and the sums at 50 to 200 K are less sure than the rest.", "It's calculated as a metal, without LO–TO splitting, so if the real crystal has a gap, the top of each band of modes may be too low.", "The remaining notes are on the crystal's structure and ground state.", "The magnetic order is undecided, since the lowest states are too close to rank with confidence.", "In r²SCAN, a gap as narrow as this crystal's is often half the real one, or less."]}, "run_times": {"this_property": ["r²SCAN single point, 145 runs (spin-polarised): from 66 s (32 atoms, 128 k-points) to 9.0 min (64 atoms, 64 k-points) on 16 vCPUs, summing to 13 h.", "r²SCAN single point, 2 runs (spin-polarised): 90 s (32 atoms, 200 k-points) and 7.5 min (64 atoms, 100 k-points) on 16 vCPUs (AMD EPYC).", "r²SCAN single point, 111 runs (64 atoms, 100 k-points, spin-polarised): 68 min to 2.0 h each on 16 vCPUs, summing to 170 h.", "phonopy, phonon spectrum and thermal properties from given force constants (32 atoms): 3 s on 4 vCPUs (Intel Xeon).", "phonopy, phonon density of states from given force constants (32 atoms): 2 s on 4 vCPUs (Intel Xeon).", "phonopy, phonon dispersion from given force constants (32 atoms): 1 s on 4 vCPUs (Intel Xeon).", "Together these used 2927 vCPU-hours."]}}